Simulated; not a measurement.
{"formula": "CuNbO3", "space_group": "C2/m", "property": "point defect", "of": {"defect": "Nb vacancy", "site": ["Nb", "4h", 0, 0.2015, 0.5]}, "method": {"name": "r²SCAN supercell at one k-point, searched from several starting structures in PBEsol, relaxed in VASP, given its energies by single points in our DFT code, corrected for its size, and set against HSE06's band edges", "program": "VASP 6.6.1 for the supercells' structures, with our DFT code for their energies, our DFT code for the band edges and the permittivity, and pydefect 0.10.1 for the correction", "known_error": "This sort of defect wasn't checked systematically, but donors' levels deeper than 0.1 eV were 0.4 eV from measured ones on average, and anion vacancies' 0.6 eV; formation energies were 0.5 eV off for Schottky and Frenkel pairs, nearly all in halides, and a like calculation of neutral oxygen vacancies was 0.8 eV off. All those tests but the oxygen vacancies' had VASP's energies for the supercells, and not our DFT code's. The cells weren't relaxed again in our DFT code, which would usually change the energies only slightly."}, "notes": ["The remaining notes are on the crystal's structure and ground state.", "r²SCAN binds monovalent Cu in oxides too weakly against divalent Cu and the metal, by about 0.1 eV for each Cu atom in our test against measurement. So it makes Cu₂O unstable against CuO and Cu, though the real one is stable.", "r²SCAN puts Cu's and Ag's filled d levels too high, so such a compound's gap is typically 0.8 to 1.5 eV too narrow, and can close."], "caution": "Some of these results are doubtful; see the notes after them.", "values": {"host_band_gap_eV": 2.21, "stable_charges": null, "transition_levels": [{"charges": "-3/-4", "above_valence_band_eV": null, "below_conduction_band_eV": null}, {"charges": "-4/-5", "above_valence_band_eV": null, "below_conduction_band_eV": null}], "formation_energy_with_fermi_level_at_valence_band_top_eV": {"0": 5.91, "-3": null, "-4": null, "-5": 8.99}, "formation_energy_with_fermi_level_in_mid_gap_eV": null, "growth_for_these_energies": {"favours_the_defect": "most", "chemical_potentials_from_elements_at_0_K_eV": {"Nb": -6.26}, "in_equilibrium_with": ["the phases into which the crystal would decompose, in its place", "elemental Cu", "solid CuO from the Materials Project", "solid Nb₂O₅ from the Materials Project"]}, "unpaired_electrons": {"-4": null, "-5": 0}}, "structure": {"cell": {"a": 9.545, "b": 8.549, "c": 6.746, "beta": 90.47}, "sites": [["Cu", "4g", 0, 0.1536, 0], ["Cu", "4i", 0.2184, 0, 0.2057], ["Nb", "4h", 0, 0.2015, 0.5], ["Nb", "4i", 0.2519, 0, 0.7297], ["O", "4i", 0.1287, 0, 0.4435], ["O", "4i", 0.3161, 0, 0.9803], ["O", "8j", 0.0956, 0.1636, 0.761], ["O", "8j", 0.131, 0.3381, 0.3913]], "relaxed_in": "r²SCAN", "starting_structure": "a measured one from the Crystallography Open Database"}, "ground_state": {"method": "r²SCAN", "program": "our DFT code", "energy_above_hull_meV_per_atom": 32, "magnetic_order": "none"}, "notes_on_the_results": {"notes": ["Charges from +1 to −5 were calculated, in a supercell of 80 atoms whose images lie 10.9 Å apart. There, at one mean-value k-point, away from Γ, VASP relaxed 45 defect structures with PBEsol, and then, with r²SCAN, the best at each charge that the defect held. A relaxation stops, often at its first step in the second functional, once it is predicted to gain under 4 meV more in the first or 8 meV in the second, and that gain is counted. One that runs out of steps may have up to 50 meV left. The size correction (after Kumagai and Oba) uses a static permittivity of 10 to 26 by axis. Of two sites it is on the one that is lowest at a charge of −5, by 1.57 eV in PBEsol. Its other charges were started only there, and on another site its levels may differ.", "Aligned by the mean electrostatic potential, HSE06's valence-band top lies 0.71 eV below r²SCAN's, and its conduction-band bottom 0.26 eV above r²SCAN's, whose gap is 1.24 eV with the supercell's settings. Unless it is said below, a deep level stays put while those edges move, so its depth changes by that edge's shift.", "The formation energies and levels are from single points in our DFT code with r²SCAN, at the same k-point, on the structures that VASP relaxed: the perfect cell's and the defect's at charges of +1, 0, −1, −2, −3, −4 and −5, and also as the trapped hole distorts it. The elements' energies are our DFT code's too, as the chemical potentials are. The structures, the spins, the orbitals that decide which states count and the relaxation that follows a capture are VASP's. So are r²SCAN's own gap and band edges above.", "At a charge of −5, its 6 nearest O (at first 1.87 to 2.15 Å away) move by 0.1 to 0.5 Å outwards. At a charge of −4, with one unpaired electron and 57% of the atoms' spin on two Cu, one Cu atom nearby moves 1.0 Å towards the site, and then has 3 O at 1.88 to 1.94 Å, while one other Cu atom moves 1.0 Å towards the site. At a charge of 0, with one unpaired electron and 61% of the atoms' spin on three Cu and one O, one O atom nearby moves 1.9 Å, and then has 1 O at 1.40 Å, while one other O atom moves 1.4 Å.", "These energies put the crystal 32 meV per atom above its competing phases of other formulas, so it is taken as level with them, which narrows the chemical potentials' range or fixes them.", "At a charge of −1 at least one starting structure didn't settle, or rearranged the whole cell, and is left out. At a charge of −3 or above, the vacancy's holes can bond the anions around it in many ways. So further starting structures brought those anions together, or moved one towards the empty site. The most promising new structures, if any, were also relaxed in r²SCAN, and count where it finds them clearly lower. A still lower one isn't ruled out. At a charge of −5 the correction for the cell's size is 2.7 eV. It takes the charge as a point, and hasn't been tested here at so high a charge, so what rests on that state is less sure than usual.", "With the Fermi level at the valence-band top, Cu on Nb's site and a distant vacancy of Cu together may cost less, so there this vacancy may turn into such a pair. Whether a charge more positive than −3 is stable isn't known, since that turns on an energy that this method can't give.", "These numbers aren't settled, and are only for information. The charges that came out stable are 0, −4 and −5.", "O₂ is taken as no richer than at 1000 K and 1 bar, and all else is at 0 K. With the Fermi level near enough to the conduction-band bottom its energy is below zero, so it would form until it had pushed the Fermi level back.", "The size correction reaches 2.7 eV, so the energy at a charge of −4 and −5 is less sure. Each charge's spin was chosen at a k-point that splits degenerate levels, and in PBEsol unless another came close there, so a higher one may be the true one. Only the nearest neighbours are listed, so longer bonds may be left out.", "Separate calculations, on this crystal or similar ones, suggest that, at a charge of 0, −1, −3 or −4, the vacancy may have a lower structure than this search found, in which an atom of another element has left its own site for the empty one. So the values that this is estimated to change most aren't given, and others may be off by some tenths of an eV. The other values and notes are for the structures that were found, which may persist behind a barrier that wasn't calculated."]}, "run_times": {"this_property": ["Our DFT code, r²SCAN single point, 10 runs: from 9 s (20 atoms, 36 k-points) to 2.8 min (79 atoms, 1 k-point, spin-polarised) on 4 vCPUs, summing to 14 min.", "Our DFT code, HSE06 single point with band energies (20 atoms, 75 k-points, bands at 5 k-points): 4.6 min on 16 vCPUs (AMD EPYC).", "Our DFT code, r²SCAN single point with band energies, 2 runs (20 atoms, 72 k-points): 12 s (bands at 4 k-points) and 23 s (bands at 14 k-points) on 4 vCPUs.", "Our DFT code, r²SCAN DFPT Γ-point phonons, permittivity and Born charges with their ground state (20 atoms, 96 k-points, further k-points of its own for the field's response): 1.8 min on 16 vCPUs (AMD EPYC).", "pydefect, finite-size charge corrections, 60 runs: 2 to 6 s each on 4 vCPUs, summing to 2.8 min.", "Its runs, timed or not, include those on the perfect crystal, and any on an element, but not those behind its hull of competing phases."]}}